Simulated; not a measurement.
{"formula": "YbVO4", "space_group": "I4_1/amd", "property": "relaxed structure and ground state", "method": {"name": "HSEsol", "program": "dft", "in_general": "The crystal is relaxed with density functional theory in a plane-wave PAW code, using HSEsol, a hybrid of PBEsol with a quarter of exact exchange at short range, with spin. DFT starts from a learned potential's guess (PET-MAD or PET-OMat) where that lies near the starting structure, and from the starting structure too where the guess goes far. A few collinear magnetic orders are tried wherever a moment survives, and the relaxation keeps the starting symmetry unless such an order lowers it. All this is at 0 K, for perfectly ordered crystals, without zero-point energy, spin–orbit coupling, a Hubbard U or long-range dispersion forces. Here r²SCAN relaxes each crystal first and searches its magnetic orders. HSEsol then relaxes it again on a coarser k-mesh, and its energy is corrected to the usual mesh by the change that r²SCAN shows between the two. In HSE06, where we tested it, that leaves an error of about 2 meV per atom in an insulator, and up to 20 in a metal. Where both functionals give a crystal no moments and a gap of over 0.15 eV, and r²SCAN shows that the coarser mesh displaces its structure, that is corrected in the same way.", "caveats": ["HSEsol keeps HSE06's screening length, which HSE06's authors chose partly by its agreement with 13 solids' measured band gaps, and this crystal may have been among them."]}, "notes": ["Yb's 4f electrons are in the valence. Functionals often place such levels poorly, and we haven't tested HSEsol on them."], "structure": {"origin_choice": 2, "cell": {"a": 6.993, "c": 6.17}, "sites": [["Yb", "4a", 0, 0.75, 0.125], ["V", "4b", 0, 0.25, 0.375], ["O", "16h", 0, 0.0644, 0.2005]], "relaxed_in": "HSEsol", "starting_structure": "a calculated one from the Materials Project", "before_relaxation": {"space_group": "I4_1/amd", "origin_choice": 2, "cell": {"a": 7.285, "c": 6.414}, "sites": [["Yb", "4a", 0, 0.75, 0.125], ["V", "4b", 0, 0.25, 0.375], ["O", "16h", 0, 0.0632, 0.2066]]}}, "values": {"volume_Å3_per_atom": 12.57, "density_g_per_cm3": 6.34, "formation_energy_eV_per_atom": -3.044, "band_gap_eV": 4.57, "least_direct_gap_eV": 4.57, "magnetic_order": "ferromagnetic", "net_spin_moment_μB_per_formula_unit": 1.0, "largest_atomic_spin_moment_μB": 0.99}, "notes_on_the_results": {"notes": ["Relaxed YbVO₄: space group I4_1/amd, 12 atoms in the primitive cell, 12.57 Å³ per atom, 6.34 g/cm³", "Neighbours: Yb has 8 O (4 at 2.25 and 4 at 2.39 Å) [distorted YbO₈ triangular dodecahedron]. V has 4 O at 1.69 Å [VO₄ tetrahedron, angles 101 to 114°]. O has 1 V at 1.69 Å and 2 Yb at 2.25 and 2.39 Å. The shortest Yb–V distance is 3.09 Å, Yb–Yb 3.82 Å and V–V 3.82 Å.", "Formation energy: −3.044 eV per atom, from fcc Yb (space group Fm-3m), bcc V (space group Im-3m, ferromagnetic in the lowest state that our search found in HSEsol, unlike the real metal) and O₂ molecules.", "Magnetism: undecided, since an order that lay near or below parallel spins in rougher runs has no final run on this structure. The results here are for the lowest that has one, which is ferromagnetic, with a net moment of 1.00 μB per formula unit (μ₀M = 0.154 T). That doubt is from r²SCAN's search. The moments within atomic spheres, whose radii are about 0.4 of each atom's shortest bond and so grow with it, are Yb 0.99 μB. r²SCAN searched the magnetic orders from 13 collinear starts, and its best with opposed spins was then relaxed in HSEsol too. In HSEsol that lies 157 meV per Yb above parallel spins.", "This order shifts atoms by up to 0.01 Å, which is averaged out in the structure above. Before that averaging, Yb has 8 O at 2.24 to 2.41 Å.", "r²SCAN had relaxed the crystal to 12.89 Å³ per atom.", "Band gap (HSEsol): 4.57 eV, direct, at Γ. Both edges belong to the minority spin. On this structure r²SCAN's gap is 0.82 eV, and direct, at the zone-boundary point k = (1, 0, 0). Here k is in the reciprocal axes of the conventional cell."]}, "run_times": {"this_calculation": ["r²SCAN single point, 21 runs: from 15 s (12 atoms, 5×5×5 k-mesh, light settings) to 15 min (24 atoms, 128 k-points, spin-polarised) on 4 vCPUs, summing to 57 min.", "r²SCAN single point, 13 runs (spin-polarised): from 32 s (24 atoms, 64 k-points, light settings) to 7.0 min (24 atoms, 128 k-points) on 16 vCPUs, summing to 39 min.", "r²SCAN relaxation, 7 runs (spin-polarised): from 38 s (12 atoms, 256 k-points, 5 steps) to 7.7 min (24 atoms, 63 k-points, 2 steps) on 16 vCPUs, summing to 28 min.", "r²SCAN relaxation, 3 runs (spin-polarised): from 5.1 min (12 atoms, 576 k-points, 3 steps) to 14 min (24 atoms, 63 k-points, 6 steps) on 4 vCPUs, summing to 28 min.", "HSEsol single point, 4 runs (24 atoms, 32 k-points, spin-polarised): 6.0 to 22 min each on 16 vCPUs, summing to 57 min.", "PBEsol+U single point, 2 runs (24 atoms, 9 k-points, spin-polarised): 24 to 69 s each on 4 vCPUs (AMD EPYC).", "HSEsol relaxation, 2 runs (24 atoms, 32 k-points, spin-polarised): 20 min (5 steps) and 86 min (7 steps) on 16 vCPUs.", "r²SCAN single point with band energies, 2 runs (12 atoms, 256 k-points, spin-polarised): 1.9 min (bands at 245 k-points) and 2.0 min (bands at 38 k-points) on 16 vCPUs (AMD EPYC).", "HSEsol single point with band energies (12 atoms, 45 k-points, bands at 4 k-points, spin-polarised): 63 min on 16 vCPUs (AMD EPYC).", "Together these used 85 vCPU-hours."]}}